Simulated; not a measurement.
{"formula": "ZnIn3Sn", "space_group": "P2_1/c", "property": "plasma frequency and Fermi velocity", "method": {"name": "r²SCAN", "program": "The DFT code and BoltzTraP2 26.3.1", "known_error": "In our tests on 28 metals, its plasma frequencies missed the measured ones by 13% in the median and were mostly too high, most of all in the magnets Fe and FeSn, at 1.7 and 2.6 times the measured."}, "notes": ["BoltzTraP2 interpolated the bands from 13520 irreducible k-points. The sums over the Fermi surface are at 300 K, without spin–orbit coupling. The plasma frequency is Drude's, unscreened. All electrons are taken to have one mean free path λ, which isn't calculated. Correlations that make electrons heavier are left out.", "The remaining notes are on the crystal's structure and ground state.", "r²SCAN puts grey tin, the reference for Sn, about 0.1 eV per atom too far below white tin, the metal (against the real difference in Mehl et al., arXiv:2010.07168). So a metal's formation energy can be about 0.1 eV too high for each Sn atom, as our fit to measured intermetallics also finds, with a wide scatter. That changes its energy above the hull only where elemental Sn is a competing phase."], "caution": "The crystal's structure or ground state is in some doubt; see the notes after the results.", "values": {"plasma_frequency_eV": 5.86, "rms_fermi_velocity_1e5_m_per_s": 9.14, "resistivity_times_mean_free_path_1e-16_ohm_m2": 14.2, "lowest_plasma_frequency_eV": 4.81, "highest_plasma_frequency_eV": 6.67, "resistivity_times_mean_free_path_along_best_axis_1e-16_ohm_m2": 11.6, "resistivity_times_mean_free_path_along_worst_axis_1e-16_ohm_m2": 18.8}, "structure": {"cell": {"a": 9.107, "b": 5.648, "c": 9.809, "beta": 80.16}, "sites": [["Zn", "4e", 0.083, 0.1178, 0.0667], ["In", "4e", 0.0022, 0.6104, 0.1488], ["In", "4e", 0.3311, 0.5088, 0.3619], ["In", "4e", 0.3326, 0.506, 0.0346], ["Sn", "4e", 0.3302, 0.494, 0.7037]], "relaxed_in": "r²SCAN", "starting_structure": "a calculated one from the Alexandria database"}, "ground_state": {"method": "r²SCAN", "program": "dft", "energy_above_hull_meV_per_atom": 69, "magnetic_order": "none"}, "notes_on_the_results": {"notes": ["The plasma frequency is 6.67 eV along b, 5.96 at 16° from c and 4.81 at 16° from the normal to the bc plane, with a root mean square of 5.86. On their own k-mesh, these sums have 0.39 states per eV and atom at the Fermi level.", "The resistivity times λ is 11.6 × 10⁻¹⁶ Ω m² along b, 13.9 at 19° from c and 18.8 at 19° from the normal to the bc plane, with a harmonic mean of 14.2.", "The remaining notes are on the crystal's structure and ground state.", "The crystal's relaxation moved far from the starting structure."]}, "run_times": {"this_property": ["r²SCAN single point with band energies, 27 runs (20 atoms, 100 k-points): from 23 s (bands at 48 k-points) to 6.6 min (bands at 1,352 k-points) on 16 vCPUs, summing to 88 min.", "BoltzTraP2, band interpolation and Boltzmann transport, 5 runs (20 atoms, 13 bands): from 5 s (48 irreducible k-points) to 42 s (2,321 irreducible k-points) on 4 vCPUs (AMD EPYC), summing to 72 s.", "BoltzTraP2, band interpolation and Boltzmann transport, 2 runs (20 atoms, 13 bands): 2.1 min (6,443 irreducible k-points) and 11 min (13,520 irreducible k-points) on 32 vCPUs (AMD EPYC).", "Together these used 31 vCPU-hours."]}}